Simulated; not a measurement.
{"formula": "Gd2PtAl4Ge2", "space_group": "I4/mmm", "property": "plasma frequency and Fermi velocity", "method": {"name": "r²SCAN", "program": "The DFT code and BoltzTraP2 26.3.1", "known_error": "In our tests on 28 metals, its plasma frequencies missed the measured ones by 13% in the median and were mostly too high, most of all in the magnets Fe and FeSn, at 1.7 and 2.6 times the measured."}, "notes": ["BoltzTraP2 interpolated the bands from 735 irreducible k-points. The sums over the Fermi surface are at 300 K, without spin–orbit coupling, averaged over magnetic domains. The plasma frequency is Drude's, unscreened. All electrons are taken to have one mean free path λ, which isn't calculated. Correlations that make electrons heavier are left out.", "These are the figures of the magnetic order that is given, and can change much with that order.", "The remaining notes are on the crystal's structure and ground state.", "r²SCAN can choose the wrong magnetic order in a metal."], "caution": "The crystal's structure or ground state is in some doubt; see the notes after the results.", "values": {"plasma_frequency_eV": 3.39, "rms_fermi_velocity_1e5_m_per_s": 5.12, "resistivity_times_mean_free_path_1e-16_ohm_m2": 22.7, "lowest_plasma_frequency_eV": 1.49, "highest_plasma_frequency_eV": 4.01, "resistivity_times_mean_free_path_along_best_axis_1e-16_ohm_m2": 16.3, "resistivity_times_mean_free_path_along_worst_axis_1e-16_ohm_m2": 104}, "structure": {"cell": {"a": 4.232, "c": 19.574}, "sites": [["Gd", "4e", 0, 0, 0.1867], ["Pt", "2a", 0, 0, 0], ["Al", "8g", 0, 0.5, 0.0701], ["Ge", "4e", 0, 0, 0.3389]], "relaxed_in": "r²SCAN", "starting_structure": "a calculated one, made by putting other elements into a structure from the Materials Project or the Crystallography Open Database and relaxing it with the learned potential PET-OMat"}, "ground_state": {"method": "r²SCAN", "program": "dft", "energy_above_hull_meV_per_atom": 0, "magnetic_order": "antiferromagnetic"}, "notes_on_the_results": {"notes": ["The plasma frequency is 4.01 eV in the ab plane and 1.49 along c, with a root mean square of 3.39. On their own k-mesh, these sums have 0.33 states per eV and atom at the Fermi level.", "The resistivity times λ is 16.3 × 10⁻¹⁶ Ω m² in the ab plane and 104 along c, with a harmonic mean of 22.7.", "The remaining notes are on the crystal's structure and ground state.", "In its magnetic order, a distortion strains the crystal by up to 0.3%, which is averaged out in the structure that is given."]}, "run_times": {"this_property": ["r²SCAN single point with band energies, 7 runs (18 atoms, 288 k-points, spin-polarised): from 18 s (bands at 50 k-points) to 2.6 min (bands at 735 k-points) on 16 vCPUs, summing to 9.9 min.", "BoltzTraP2, band interpolation and Boltzmann transport, 4 runs (18 atoms, 10 bands): from 4 s (50 irreducible k-points) to 6 s (735 irreducible k-points) on 4 vCPUs (AMD EPYC), summing to 20 s.", "Together these used 2.7 vCPU-hours."]}}